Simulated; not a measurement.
{"series": "Ti in place of the oxide's cation, in a stack of monoclinic HfO₂(010) between TiN(001) electrodes with 3.7 more O per nm², by its depth", "what_changes": "its depth", "about": "These values are gathered from the members' own records, and the series may have further members that aren't given here. A pair of members is compared in the methods that have both. The methods disagree on it if two put it in opposite orders, each by more than any stated margin, and it's otherwise too close to tell if one is within that margin. Signs are counted likewise. A percentage is null where the mean size is within the margin. Agreement between methods doesn't show that they're right.", "quantities": [{"quantity": "the formation energy at the electrode's Fermi level, with atoms from their elements, in eV", "methods_and_checks": ["Plane-wave PAW DFT, with waves that fade out about a cutoff of 510 eV and end at 561, a shifted 2×2×1 k-mesh and 0.2 eV of Gaussian smearing, extrapolated to none. The meta-GGA r²SCAN relaxed all the atoms, and so did the screened hybrid HSE06 for a defect that was put over 3.5 Å into the oxide. The other values, with the meta-GGA LAK's and the GGA PBEsol's, are single points on r²SCAN's structures. Each functional's last run had a search for lower electronic states, and a free spin unless a note says otherwise. A hybrid gives the oxide the widest gap of these, and is the least suited to the metal. Against 10 measured barriers for electrons, in stacks with stoichiometric interfaces, HSE06 was 1.34 eV off on average (42% of their size), mostly too low. That failed our check, as it did no better between like cases than predicting no change. Against 8 measured barriers for electrons, in stacks with oxidised interfaces, HSE06 was 0.80 eV off on average (25% of their size), mostly too low. That failed our check, as it did no better between like cases than predicting no change. A defect's shift of the barrier had the measured sign in 9 of 9 cases in HSE06, as a median over sites, though 7 of those medians were under 0.1 eV. No formation energy or size of a shift was checked. The cell is neutral, so any charge on the defect comes from the electrodes, whose Fermi level sets it. Every value is for this cell's 9.4 × 10¹³ defects per cm², with no correction to a lone defect. Inside the oxide that density favours smaller charges, lowers a positive defect's levels and raises a negative one's. No value has vibrations or temperature. "], "members": [{"member": "3.2 Å from the electrode's outer plane at interface 1, in the monoclinic HfO₂, where Hf131 had six O", "HSE06": 1.25, "LAK": 1.16, "r²SCAN": 1.29, "PBEsol": 1.2}, {"member": "10.6 Å from the electrode's outer plane at interface 2, in the monoclinic HfO₂, where Hf205 had seven O", "note": "Its charge state is −1 in HSE06 and 0 in LAK and r²SCAN. In HSE06 charge 0 is only 0.05 eV higher.", "HSE06": 1.71, "LAK": 1.61, "r²SCAN": 1.79}], "agreement": {"margin": 0.05, "all methods": {"on_each_member's_sign": {"agree": 2, "disagree": 0}, "on_each_pair's_order": {"agree": 1, "disagree": 0}}, "LAK against HSE06": {"on_each_member's_sign": {"agree": 2, "disagree": 0}, "on_each_pair's_order": {"agree": 1, "disagree": 0}, "mean_difference": -0.095, "mean_absolute_difference_as_percent_of_the_mean_size": 6.4, "mean_absolute_difference_in_changes_between_members_as_percent_of_their_mean_size": 2.2}, "r²SCAN against HSE06": {"on_each_member's_sign": {"agree": 2, "disagree": 0}, "on_each_pair's_order": {"agree": 1, "disagree": 0}, "mean_difference": 0.06, "mean_absolute_difference_as_percent_of_the_mean_size": 4.1, "mean_absolute_difference_in_changes_between_members_as_percent_of_their_mean_size": 8.7}}}]}